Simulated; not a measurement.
{"formula": "HgSb4S8", "space_group": "C2/m", "property": "relaxed structure and ground state", "method": {"name": "vdW-DF-cx", "program": "VASP 6.6.1", "in_general": "The crystal is relaxed with density functional theory in VASP, a plane-wave PAW code, using vdW-DF-cx, a nonlocal van der Waals functional, with spin. DFT starts from a learned potential's guess (PET-MAD or PET-OMat) where that lies near the starting structure, and from the starting structure too where the guess goes far. A few collinear magnetic orders are tried wherever a moment survives, and the relaxation keeps the starting symmetry unless such an order lowers it. All this is at 0 K, for perfectly ordered crystals, without zero-point energy, spin–orbit coupling or a Hubbard U. VASP gives the energies, forces and stresses, and our own optimiser moves the atoms and the cell, with the stress corrected for the finite cutoff."}, "values": {"volume_Å3_per_atom": 23.29, "density_g_per_cm3": 5.18, "formation_energy_eV_per_atom": -0.284, "band_gap_eV": 0.9, "least_direct_gap_eV": 1.21, "magnetic_order": "none"}, "structure": {"cell": {"a": 15.132, "b": 3.894, "c": 11.381, "beta": 115.47}, "sites": [["Hg", "2a", 0, 0, 0], ["Sb", "4i", 0.3344, 0, 0.1551], ["Sb", "4i", 0.3717, 0, 0.5779], ["S", "4i", 0.0252, 0, 0.8094], ["S", "4i", 0.0759, 0, 0.5558], ["S", "4i", 0.2254, 0, 0.3603], ["S", "4i", 0.3063, 0, 0.9211]], "relaxed_in": "vdW-DF-cx", "starting_structure": "a measured one from the Crystallography Open Database", "before_relaxation": {"space_group": "C2/c", "cell": {"a": 21.426, "b": 3.995, "c": 30.154, "beta": 104.26}, "sites": [["Hg", "4a", 0, 0, 0], ["Hg", "4e", 0, 0.4966, 0.25], ["Sb", "8f", 0.0747, 0.062, 0.8695], ["Sb", "8f", 0.0751, 0.4411, 0.1194], ["Sb", "8f", 0.2133, 0.435, 0.0423], ["Sb", "8f", 0.2137, 0.1015, 0.7917], ["S", "8f", 0.0394, 0.0128, 0.6727], ["S", "8f", 0.0387, 0.4879, 0.4226], ["S", "8f", 0.0936, 0.0013, 0.5595], ["S", "8f", 0.0937, 0.4915, 0.3101], ["S", "8f", 0.1814, 0.4673, 0.2278], ["S", "8f", 0.1817, 0.0138, 0.978], ["S", "8f", 0.2224, 0.0226, 0.6487], ["S", "8f", 0.2219, 0.4866, 0.8986]]}}, "measured": ["The calculation began from the structure of COD 9017849 (Borisov et al., Crystallography Reports 55, 224, 2010)."], "notes_on_the_results": {"notes": ["Relaxed HgSb₄S₈: space group C2/m, 13 atoms in the primitive cell, 23.29 Å³ per atom, 5.18 g/cm³", "The crystal began in space group C2/c with 52 atoms in the primitive cell, and ended within 0.03 Å of this higher symmetry.", "Neighbours: Hg has 2 S at 2.36 Å (180° apart) [4 more S at 3.30 Å]. Sb1 has 5 S (1 at 2.51, 2 at 2.74 and 2 at 2.78 Å). Sb2 has 7 S (5 at 2.51 to 2.79 and 2 at 3.30 Å) [2 more S at 3.75 Å]. S1 has 1 Hg at 2.36 Å and 4 Sb (2 at 2.78 and 2 at 3.30 Å). S2 has 1 S at 2.09 Å and 2 Sb at 2.79 Å. S3 and S4 have 3 Sb at 2.51 to 2.74 Å. The shortest Sb–Sb distance is 3.86 Å and Hg–Hg 3.89 Å.", "The strongest bonds, judged by their lengths, form layers, and the shortest contact between those is S–S at 3.29 Å.", "DFT ends in this structure both from the starting structure and from a learned potential's guess.", "Formation energy: −0.284 eV per atom, from β-Hg (space group I4/mmm; vdW-DF-cx puts this form 13 meV per atom lower than α-Hg), rhombohedral Sb (space group R-3m) and orthorhombic S₈ (space group Fddd).", "Magnetism: no moments survive from a start with parallel spins.", "Band gap (vdW-DF-cx): 0.90 eV, indirect, from a point near k = (0.98, 0.22, −0.5) to a point near k = (0.71, 0, −0.11). The least direct gap is 1.21 eV, at a point near k = (0.39, 0, −0.16). Here k is in the reciprocal axes of the conventional cell."]}, "run_times": {"this_calculation": ["The learned potential PET-MAD, first guess at the structure, which DFT may not use (52 atoms): 16 s on 4 vCPUs (Intel Xeon).", "VASP, vdW-DF-cx single point, 4 runs (52 atoms): from 12 min (12 k-points, spin-polarised, light settings) to 52 min (80 k-points) on 32 vCPUs (AMD EPYC), summing to 98 min.", "VASP, vdW-DF-cx single point, 2 runs (13 atoms): 76 s (24 k-points, spin-polarised, light settings) and 2.5 min (80 k-points) on 16 vCPUs (AMD EPYC).", "The learned potential PET-OMat, finite-difference Hessian to precondition DFT's relaxation, 7 runs: from 7 s (13 atoms) to 17 s (52 atoms) on 4 vCPUs, summing to 90 s.", "VASP, vdW-DF-cx relaxation, 5 runs (52 atoms): from 19 min (12 k-points, 3 steps) to 1.9 h (12 k-points, 10 steps) on 32 vCPUs, summing to 5.3 h.", "VASP, vdW-DF-cx relaxation, 2 runs (13 atoms, 3 steps): 3.7 min (36 k-points) and 8.4 min (80 k-points) on 16 vCPUs (Intel Xeon).", "VASP, vdW-DF-cx single point with band energies (13 atoms, 80 k-points, bands at 233 k-points): 9.6 min on 16 vCPUs (Intel Xeon).", "Together these used 228 vCPU-hours."]}}